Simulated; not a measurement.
{"formula": "LuPuO4", "space_group": "P4/mmm", "property": "magnetic ground state among collinear orders", "method": {"name": "r²SCAN", "program": "dft", "known_error": "On compounds of Ce, Yb and the actinides in our tests, it told rightly whether a magnet has a net moment or is an antiferromagnet in 29 of 41, and gave moments to 30 of 43 that have no magnetic order."}, "notes": ["The moments are spins alone, and a site's is that within a sphere whose radius is about 0.4 of its atom's shortest bond.", "The values with spin–orbit coupling rest on a further run, with no atom moved and the spins started along c. All the others leave it out. A small change in an actinide's spin doesn't show that the coupling matters little.", "A partly filled 5f shell has several states in r²SCAN, and a calculation can end in one that is up to 0.1 eV per atom above the lowest, with another gap and another ranking of the magnetic orders.", "The moments on plutonium are the spins alone, without the orbital moment, which opposes the spin and is usually as large or larger. The real moments on plutonium, and their order, may be quite different, or they may vanish.", "r²SCAN puts the filled 5f levels of plutonium too high and the empty ones too low, so the real gap may be much wider than r²SCAN's, as it was by 1.5 to 2 eV in our tests of three dioxides."], "caution": "Some of these results are doubtful; see the notes after them.", "values": {"magnetic_order": "ferromagnetic", "kind_of_order_is_decided_in_this_method": false, "net_moment_μB_per_formula_unit": 3.0, "magnetisation_T": 0.48, "site_moments_μB": {"Pu": 2.92, "O": -0.06}, "with_spin_orbit": {"sizes_of_spin_moments_μB": {"Pu": 2.75}, "net_spin_moment_μB_per_formula_unit": 2.86}, "without_it_on_the_same_k_points": {"sizes_of_spin_moments_μB": {"Pu": 2.92}, "net_spin_moment_μB_per_formula_unit": 3.0}, "list_of_orders": [{"order": "parallel spins", "energy_meV_per_magnetic_atom": 0}, {"order": "spins opposed in none of the Pu–Pu pairs at 3.72 Å and 1/3 at 5.26 Å", "energy_meV_per_magnetic_atom": 0.4}, {"order": "spins opposed in 1/4 of the Pu–Pu pairs at 3.72 Å and 1/3 at 5.26 Å", "energy_meV_per_magnetic_atom": 9.1}, {"order": "spins opposed in half of the Pu–Pu pairs at 3.72 Å and all at 5.26 Å", "energy_meV_per_magnetic_atom": 15.4}, {"order": "spins opposed in all of the Pu–Pu pairs at 3.72 Å and 1/3 at 5.26 Å", "energy_meV_per_magnetic_atom": 36}]}, "structure": {"cell": {"a": 3.722, "c": 5.264}, "sites": [["Lu", "1a", 0, 0, 0], ["Pu", "1d", 0.5, 0.5, 0.5], ["O", "4i", 0, 0.5, 0.2576]], "relaxed_in": "r²SCAN", "starting_structure": "a calculated one, made by putting other elements into a structure from the Materials Project or the Crystallography Open Database and relaxing it with the learned potential PET-OMat"}, "ground_state": {"method": "r²SCAN", "program": "dft", "energy_above_hull_meV_per_atom": 0}, "notes_on_the_results": {"notes": ["By their coarse meshes of k-points, the list's energies can be several meV off.", "The magnetic order is undecided, since the lowest states are too close to rank with confidence. One of them has opposed spins and no net moment, and the values are for another.", "This is the lowest state found from eight collinear starts. The list's distances and energies, per Pu, are from rougher runs with fewer k-points, on the structure relaxed from parallel spins. With the full k-points, and relaxed only where that promised a gain, the best other state lies 0.4 meV per Pu higher. The gap depends on the order: in r²SCAN and on the same k-points, another state, with opposed spins and no net moment, has a gap that is 0.17 eV wider. The list leaves out further states, from +16.6 up."]}}